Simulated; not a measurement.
{"reaction": "Zn(acac)2(NH3) → Zn(acac)2 + NH3", "what": "Loss of NH3 from bis(acetylacetonato)(ammine)zinc as a neutral molecule, in the gas", "ligands": {"acac": "acetylacetonato", "NH3": "ammine"}, "about": "Each species is calculated as one uncharged molecule in vacuum, in its lowest form found, whatever its form in a real solid, liquid or vapour. Molecules are chosen to fill series, and some have never been made.", "series": ["Loss of L from Zn(acac)2L as a neutral molecule, in the gas", "Loss of NH3 from Zn(NH3)Z2 as a neutral molecule, in the gas"], "method": {"program": "The DFT code, in Gaussian basis sets, with all electrons and scalar relativity (X2C).", "structures": "Shapes, conformers and spins were searched with the learned potential OrbMol-v2. The lowest few of each spin were then relaxed in PBE0-D3(BJ), which also gave the harmonic vibrations. That used x2c-TZVPPall on C and H, and the energies' basis on other atoms.", "energies": "Single points on those structures, each with a search for lower electronic states, in x2c-TZVPPall (quadruple zeta from K on) with added diffuse functions, and with no counterpoise correction. Open shells are unrestricted, and so is a singlet where that lowers it. Each species has the spin that is lowest in ωB97M-V, which is the main method. ωB97M(2) is a double hybrid.", "CCSD(T)": "On restricted Hartree–Fock orbitals, in x2c-TZVPPall, plus MP2's change on going to x2c-QZVPPall with added diffuse functions. Hf to Hg instead have cc-pwCVTZ-PP and cc-pwCVQZ-PP, with core potentials. The valence is correlated, with any shells just under it, and the rest is frozen. It isn't extrapolated to a complete basis.", "thermal_terms": "An ideal gas at 1 bar, of rigid rotors with PBE0-D3(BJ)'s unscaled harmonic vibrations. The entropy of modes under about 100 cm⁻¹ is damped by Grimme's formula. Only one conformer counts, so entropies and free energies of floppy molecules are rough. All the methods share these terms, and the spin–orbit shift.", "charges_and_bond_orders": "Intrinsic charges and spin populations come from the DFT code's own form of intrinsic atomic orbitals, and bond orders are Wiberg–Mayer indices in similar orbitals.", "spin_orbit_coupling": "Only degenerate radicals' first-order lowering is counted, from their PBE0 orbitals, or for a free atom from the DFT code's built-in PBE atom."}, "check_against_measurements": "This reaction counts as unchecked, as the check had too few cases like it. On 25 measured binding enthalpies of neutral ligands (mostly CO on transition metals, and amines and ethers on group 13), ωB97M-V is off by a mean of 13 kJ/mol (12%), and misses the marks that were set beforehand.", "check_of_the_search": "Of 139 random reactions that were searched again, with 2.5 times the effort and other random starts, 0 of 263 species and 2 of 32 saddles came out over 4 kJ/mol lower. The largest fall in a barrier was 41 kJ/mol (13%). The reaction enthalpies moved by a mean of 0.1 kJ/mol (0.04%). That leaves out 1 whose repeat hadn't ended.", "products_less_reactants": {"enthalpy_at_298_K_kJ_per_mol": {"ωB97M-V": 34.1, "PBE0-D3(BJ)": 31.6, "r²SCAN-D4": 35.5, "ωB97M(2)": 32.5, "CCSD(T)": 36.4}, "agreement": "The 5 values agree on its sign. They span 5 kJ/mol, or 14% of ωB97M-V's.", "its_parts_kJ_per_mol": {"ωB97M-V electronic energy": 41.3, "spin–orbit shift": 0.0, "PBE0-D3(BJ) zero-point energy": -7.6, "heating to 298 K": 0.5}, "PBE0-D3(BJ)_entropy_at_298_K_J_per_mol_K": 114, "ωB97M-V_Gibbs_energy_at_1_bar_kJ_per_mol": {"298 K": 0, "500 K": -25, "700 K": -50}, "D3(BJ)_dispersion's_part_of_PBE0's_value_kJ_per_mol": 9.9}, "the_broken_bond_in_PBE0-D3(BJ)": {"ligand": "NH3", "distances_Å": {"Zn–N": 2.112}, "bond_order": 0.21, "relaxed_force_constant_N_per_m": 74, "ligand's_intrinsic_charge_e": 0.09, "ligand's_Bader_charge_e": 0.12, "electronic_energy_to_part_the_unrelaxed_fragments_kJ_per_mol": 100, "their_relaxation_afterwards_kJ_per_mol": {"the rest": -61, "the ligand": -1}}, "ceilings_on_the_rate": {"method": "A rough ceiling, as no path was searched: the equilibrium constant, times the rate at which the two products would rejoin if every collision of hard spheres 5 Å across did so, and at most kT/h. A barrier to rejoining, a change of spin or the need to line up makes the real rate lower, perhaps by powers of ten. It's the forward rate alone, in the high-pressure limit, so a small molecule at a reactor's pressure can be far slower, and a surface far faster. The rates aren't checked against measurements, and an error of 10 kJ/mol changes one 8-fold at 300 °C. The methods share their entropies, whose error can be tenfold too, and isn't in the spread.", "200 °C": {"log10_of_the_rate_per_s": {"ωB97M-V": 12.4, "PBE0-D3(BJ)": 12.6, "r²SCAN-D4": 12.2, "ωB97M(2)": 12.5, "CCSD(T)": 12.1}, "spread_across_methods_in_powers_of_ten": 0.5, "in_ωB97M-V": {"set_by": "the products' parting", "ΔH_kJ_per_mol": 32, "log10_of_the_prefactor_of_exp(−ΔH/RT)_per_s": 15.9}}, "300 °C": {"log10_of_the_rate_per_s": {"ωB97M-V": 13.0, "PBE0-D3(BJ)": 13.1, "r²SCAN-D4": 12.9, "ωB97M(2)": 13.1, "CCSD(T)": 12.8}, "spread_across_methods_in_powers_of_ten": 0.3, "at the cap that kT/h sets": ["PBE0-D3(BJ)", "ωB97M(2)"], "in_ωB97M-V": {"set_by": "the products' parting", "ΔH_kJ_per_mol": 31, "log10_of_the_prefactor_of_exp(−ΔH/RT)_per_s": 15.8}}, "400 °C": "In every method it's at the cap that kT/h sets, 10^13.1 per s, so the energies don't limit it."}, "species": [{"species": "Zn(acac)2(NH3)", "name": "bis(acetylacetonato)(ammine)zinc", "formula": "C10H17NO4Zn", "spin": "singlet", "starts_relaxed": {"by the learned potential": 48, "by DFT, until clearly higher": 2}, "in_PBE0-D3(BJ)": {"bonds_to_the_centre": [{"ligand": "acac", "count": 2, "binds": "by 2 of its 2 possible donor atoms", "distances_Å": {"Zn–O": [1.973, 2.062]}, "sum_of_those_bonds'_orders": 0.35, "ligand's_intrinsic_charge_e": -0.8}, {"ligand": "NH3", "count": 1, "distances_Å": {"Zn–N": 2.112}, "bond_order": 0.21, "relaxed_force_constant_N_per_m": 74, "ligand's_intrinsic_charge_e": 0.09}], "angles_degrees": {"N–Zn–O": [85, 86, 119, 123], "O–Zn–O": [90, 91, 94, 95, 118, 171]}, "centre's_charge_e": {"intrinsic": 1.52, "Bader": 1.39}, "dipole_moment_D": 2.42, "highest_filled_level_eV": -6.15, "orbital_gap_eV": 5.42, "zero_point_energy_kJ_per_mol": 690.8, "entropy_at_298_K_J_per_mol_K": 635, "strongest_harmonic_infrared_bands_[cm⁻¹,km/mol]": [[1148, 245], [1457, 224], [1531, 415], [1571, 908], [1658, 1008]], "atoms_Å": "Zn 0.000 0.000 0.000; C -3.931 0.692 1.670; C -2.581 0.070 1.444; O -1.774 0.740 0.748; C -2.315 -1.182 2.018; C -1.100 -1.869 1.928; C -0.957 -3.180 2.648; O -0.076 -1.492 1.289; H -3.800 1.675 2.129; H -4.577 0.083 2.299; H -4.411 0.852 0.703; H -3.103 -1.642 2.596; H -0.110 -3.119 3.334; H -0.723 -3.960 1.920; H -1.853 -3.457 3.200; C -0.928 -1.207 -3.963; C -0.093 -0.903 -2.751; O -0.700 -0.302 -1.818; C 1.250 -1.291 -2.746; C 2.163 -1.047 -1.709; C 3.584 -1.509 -1.879; O 1.902 -0.459 -0.628; H -1.767 -1.839 -3.665; H -0.363 -1.704 -4.750; H -1.350 -0.277 -4.348; H 1.619 -1.807 -3.621; H 3.763 -1.980 -2.844; H 4.255 -0.657 -1.761; H 3.821 -2.217 -1.082; N 0.779 1.898 0.502; H 1.564 1.813 1.135; H 1.103 2.391 -0.320; H 0.047 2.440 0.944"}}, {"species": "Zn(acac)2", "name": "bis(acetylacetonato)zinc", "formula": "C10H14O4Zn", "spin": "singlet", "starts_relaxed": {"by the learned potential": 32, "by DFT, until clearly higher": 1}, "in_PBE0-D3(BJ)": {"bonds_to_the_centre": [{"ligand": "acac", "count": 2, "binds": "by 2 of its 2 possible donor atoms", "distances_Å": {"Zn–O": [1.937, 1.938]}, "sum_of_those_bonds'_orders": 0.42, "ligand's_intrinsic_charge_e": -0.77}], "angles_degrees": {"O–Zn–O": [97, 116]}, "centre's_charge_e": {"intrinsic": 1.53, "Bader": 1.39}, "dipole_moment_D": 0.0, "highest_filled_level_eV": -6.66, "orbital_gap_eV": 5.4, "zero_point_energy_kJ_per_mol": 592.5, "entropy_at_298_K_J_per_mol_K": 556, "strongest_harmonic_infrared_bands_[cm⁻¹,km/mol]": [[1449, 467], [1474, 150], [1509, 410], [1575, 941], [1645, 1249]], "atoms_Å": "Zn 0.000 0.000 0.000; C -3.290 -1.869 1.816; C -2.188 -0.886 1.556; O -1.479 -1.131 0.536; C -2.027 0.196 2.430; C -1.056 1.200 2.333; C -1.033 2.287 3.365; O -0.166 1.290 1.436; H -2.858 -2.865 1.930; H -3.947 -1.903 0.944; H -3.874 -1.622 2.700; H -2.718 0.263 3.258; H -1.147 3.251 2.867; H -1.812 2.171 4.115; H -0.056 2.292 3.852; C 3.704 -1.571 -1.196; C 2.396 -0.840 -1.245; O 1.721 -0.873 -0.173; C 2.026 -0.195 -2.431; C 0.846 0.528 -2.646; C 0.616 1.155 -3.988; O -0.078 0.715 -1.800; H 4.316 -1.150 -0.395; H 3.518 -2.616 -0.940; H 4.250 -1.519 -2.135; H 2.716 -0.262 -3.259; H 0.484 2.231 -3.859; H 1.431 0.969 -4.685; H -0.316 0.767 -4.406"}}, {"species": "NH3", "name": "ammonia", "formula": "H3N", "smiles": "N", "spin": "singlet"}], "run_times": ["search over shapes, conformers and spins, with the learned potential OrbMol-v2, 3 runs (4 to 33 atoms): 11 to 507 s each on 4 vCPUs (AMD EPYC).", "PBE0-D3(BJ) relaxations and vibrations, in the DFT code, 2 runs (29 to 33 atoms): 352 to 534 s each on 16 vCPUs (AMD EPYC).", "single points in four functionals, with PBE0's charges and bond orders, in the DFT code, 2 runs (29 to 33 atoms): 192 to 302 s each on 16 vCPUs (AMD EPYC).", "PBE0-D3(BJ) relaxations and vibrations, in the DFT code (4 atoms): 7 s on 4 vCPUs (AMD EPYC).", "single points in four functionals, with PBE0's charges and bond orders, in the DFT code (4 atoms): 15 s on 4 vCPUs (AMD EPYC).", "CCSD(T) in a triple-zeta basis, and MP2 in a quadruple-zeta one, in the DFT code, 2 runs (29 to 33 atoms): 56 to 91 s each on one H200.", "CCSD(T) in a triple-zeta basis, and MP2 in a quadruple-zeta one, in the DFT code (4 atoms): 3 s on 4 vCPUs (AMD EPYC).", "PBE0-D3(BJ) single points of the two unrelaxed fragments, in the DFT code (29 atoms): 43 s on 8 vCPUs (AMD EPYC)."]}